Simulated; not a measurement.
{"formula": "Cs3Sc2CrTe6", "space_group": "C2/m", "property": "band gap", "method": {"name": "HSE06, without phonons or spin–orbit coupling, but for the values that name the coupling", "program": "dft", "known_error": "In our tests on 44 magnetic insulators of 3d metals, HSE06 missed the measured gap, mostly an edge of absorption, by 0.7 eV on average, and was usually too wide."}, "notes": ["The least direct gap is taken within one spin.", "HSE06 can open a false gap in a magnetic chalcogenide, pnictide or intermetallic compound of V, Cr, Fe, Co or Ni that is really a metal, or make a real gap far too wide: in one of our tests three times the measured one.", "That is with the moments along c, and is only an estimate, since a magnet's band edges may be other states in the two methods.", "Coordinates of k are in the reciprocal axes of the conventional cell.", "The remaining notes are on the crystal's structure and ground state.", "r²SCAN+rVV10 can choose the wrong magnetic order, or give one to a crystal that really has none."], "caution": "The crystal's structure or ground state is in some doubt; see the notes after the results.", "values": {"band_gap_eV": 1.14, "gap_type": "indirect", "valence_top_at": "Γ", "conduction_bottom_at": "zone-boundary point k = (0, 1, 0)", "least_direct_gap_eV": 1.29, "least_direct_gap_at": "Γ", "band_gap_with_spin_orbit_eV": 0.86}, "structure": {"cell": {"a": 7.384, "b": 12.795, "c": 9.081, "beta": 105.75}, "sites": [["Cs", "2a", 0, 0, 0], ["Cs", "4g", 0, 0.3273, 0], ["Sc", "4h", 0, 0.1661, 0.5], ["Cr", "2d", 0, 0.5, 0.5], ["Te", "4i", 0.2399, 0, 0.6793], ["Te", "8j", 0.2187, 0.34, 0.6764]], "relaxed_in": "r²SCAN+rVV10", "starting_structure": "a calculated one from the Alexandria database"}, "ground_state": {"method": "r²SCAN+rVV10", "program": "dft", "energy_above_hull_meV_per_atom": 21, "band_gap_eV": 0.8, "band_gap_with_spin_orbit_eV": 0.52, "magnetic_order": "ferromagnetic", "kind_of_order_is_decided_in_this_method": false}, "notes_on_the_results": {"notes": ["Both edges belong to the majority spin.", "The gap with spin–orbit coupling is HSE06's, less the 0.28 eV that the coupling takes from the gap in r²SCAN+rVV10 on this structure.", "The remaining notes are on the crystal's structure and ground state.", "The magnetic order is undecided, since the lowest states are too close to rank with confidence.", "The gap depends on the order: in r²SCAN+rVV10 and on the same k-points, another state, with opposed spins and no net moment, has a gap that is 0.10 eV wider."]}, "run_times": {"this_property": ["HSE06 single point with band energies, 2 runs (12 atoms, 18 k-points, bands at 5 k-points, spin-polarised): 36 to 52 s each on 16 vCPUs (Intel Xeon).", "PBEsol+U single point, 6 runs (12 atoms, 8 k-points, spin-polarised): 12 to 17 s each on 4 vCPUs (Intel Xeon), summing to 89 s.", "PBEsol+U search for the lowest filling of the orbitals (12 atoms, 8 k-points, spin-polarised, light settings): 2.2 min on 4 vCPUs (Intel Xeon).", "Together these used 38 vCPU-minutes."]}}